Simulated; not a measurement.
{"title": "Si₂H₆(g) → SiH₃* + SiH₃*, at the two atoms of one dimer (bare Ga and bare P) on GaP(001)-2×4 with mixed dimers", "sort": "dissociative adsorption", "process": "epitaxy on GaP from the vapour, or its doping, pretreatment or contamination", "equation": "Si₂H₆(g) → SiH₃* + SiH₃*", "surface": "GaP(001)-2×4 with mixed dimers: one Ga–P dimer on a whole layer of paired Ga atoms. It is clean. The site is the two atoms of one dimer (Ga and P), which are bare. In the equation, * marks a group on the surface.", "molecules": ["disilane"], "series": [{"series": "dissociative adsorption, as the crystal changes (reaction: Si₂H₆(g) → SiH₃* + SiH₃*; face: (001)-2×4 with mixed dimers; cover of the other sites: none; site: the two atoms of one dimer)", "what_changes": "the crystal", "here": "GaP, at the two atoms of one dimer (bare Ga and bare P)"}, {"series": "dissociative adsorption, as the reaction changes (crystal: GaP; face: (001)-2×4 with mixed dimers; cover of the other sites: none; at the two atoms of one dimer (bare Ga and bare P))", "what_changes": "the reaction", "here": "Si₂H₆(g) → SiH₃* + SiH₃*"}, {"series": "dissociative adsorption, as the face changes (reaction: Si₂H₆(g) → SiH₃* + SiH₃*; crystal: GaP; cover of the other sites: none)", "what_changes": "the face", "here": "(001)-2×4 with mixed dimers, at the two atoms of one dimer (bare Ga and bare P)"}], "method": {"slab": "The slab has 7 atomic layers, and was built at the bulk's r²SCAN+rVV10 lattice constants. Its lowest two layers are held, as is the underside's ending of H on three dangling bonds in four. The top's reconstruction and cover were chosen, and weren't tested against others. For this record DFT relaxed all but the 56 held atoms of the slab's 124 (Ga₅₀P₅₀H₂₄), in a periodic cell of 15.38 by 15.38 Å at 90° (2.36 nm²) that is 27.5 Å high. Any DFT that went into making the slab beforehand, as for its lattice constants, was done in our DFT code, another plane-wave PAW code.", "dft": "Plane-wave PAW DFT in VASP 6.6.1, with a cutoff of 500 eV, the single k-point (0.25, 0.25), Gaussian smearing of 0.02 eV and a dipole correction. Each gas is one molecule in a box, at the same cutoff. The PAW datasets are VASP's Ga_d, H_GW, P_h and Si, whose projectors are applied in real space on slabs. Structures were converged on r²SCAN+rVV10's own forces, to 0.03 eV/Å unless a doubt says otherwise, by our optimiser, in which a learned potential only chooses the next point. Each energy is then a single point from a fresh start, with its total moment held at a whole number. Where a closed shell on a slab had orbitals that polarise easily, or a narrow gap, a start with opposed moments was tried too, and a triplet if that won, if the gap was narrow or, in r²SCAN+rVV10, if one atom had filled and empty levels close together. A molecule with a small gap was tried at other total moments. Other methods began from r²SCAN+rVV10's moments, and on a slab kept an open shell's total. The lowest state is given, and that search can miss a lower one. The values in HSE06-D3(BJ), rev-vdW-DF2 and RPBE are such single points on r²SCAN+rVV10's structures, and not those methods' own minima or saddles. RPBE has no dispersion term, so can put a state that dispersion binds, as it does a large adsorbed molecule, far too high. Short launches in RPBE start each run, seed its spins, and print the charges of r²SCAN+rVV10's orbitals, which they then hold still. Their energies and forces, of which VASP can warn, aren't used.", "search": "Paths were searched with the potential PET-MAD (PET-MAD-S 1.6, learned from r²SCAN without spin), with D3(BJ) added. From 2 choices of reacting atoms it relaxed 134 poses with the bonds half made, tried to climb from 24 of them to saddles, and drove the bonds from 10 other starts, and found 16 paths, repeats included. The choices were of these sorts: SiH₃ goes to the Ga atom and SiH₃ to the P atom; SiH₃ goes to the P atom and SiH₃ to the Ga atom. 3 of the lowest paths were then tried in DFT. The record gives one that runs downhill from the gas if there is one, and otherwise the lowest, preferring those without side reactions. Each saddle has a negative curvature in DFT, and was followed down on both sides. A lower path, or another reaction altogether, may exist. Any barrier between the gas and the path's start wasn't searched for in DFT.", "zero_point_terms": "They are harmonic, from the vibrations of 14 atoms at and around the reacting bonds, with all the others held. Each is for r²SCAN+rVV10's own states, and needn't suit a method whose value is between others. DFT's are from central differences of 0.03 Å, which soften the turning of an X–H, so that a free H₂'s or HF's reads up to about 200i cm⁻¹. "}, "known_errors": ["This sort of step missed our check against measurements. Against 3 measured activation energies of hydrides' and HCl's sticking on Si(001) and Ge(001), with zero-point terms added and the lowest of our mechanisms for each, r²SCAN+rVV10 was off by 0.33 eV on average (98% of their mean size), and too low in each. On the same structures the error was 0.26 eV (77%) in HSE06-D3(BJ), 0.21 eV (62%) in rev-vdW-DF2, 0.19 eV (57%) in RPBE. An apparent activation energy of sticking is only a rough measure of the saddle's energy from the gas. These checks, and any counts of repeated searches, are from calculations in our DFT code, another code. On our DFT code's structures for 81 cases, VASP's barriers and energies differed from that code's by a mean 0.016 eV in r²SCAN+rVV10 (1.4% of their mean size), by 0.009 eV or less in HSE06-D3(BJ) and RPBE (under 1%), and by 0.031 eV in rev-vdW-DF2 (3%). In the 38 quickest of 64 cases that were repeated whole, r²SCAN+rVV10's values differed by a median 0.013 eV (1%). But three of those searches ended with another path or site, and had values up to fourfold, or 1.5 eV, apart.", "In 94 random steps of this kind, a second search with two to four times the tries found a path more than 0.1 eV lower, or one with no barrier, in 6, where barriers averaged 1.0 eV. Six slower ones hadn't ended, and neither search can find a mechanism that wasn't among its routes.", "In our DFT code, a finer k-mesh moved barriers and reaction energies by under 0.01 eV on average (under 1%), and by 0.17 eV at most.", "Energies are electronic ones, extrapolated to no smearing, with no zero-point, thermal or entropy terms and no spin–orbit coupling. They hold for this slab and coverage, and the slab's size wasn't varied for this case."], "doubts": ["Some of these results are doubtful; see the notes after them."], "reacting_bonds": {"site_and_mechanism": "SiH₃ goes to the Ga atom and SiH₃ to the P atom", "bonds_to_form": ["Si125–Ga2", "Si126–P3"], "bonds_to_break": ["Si125–Si126"]}, "outcome": "One saddle was found on the path.", "values": [{"quantity": "barrier", "definition": "The energy of the saddle less that of the adsorbed complex. The path itself starts 0.08 eV above the latter, and no barrier between those two was calculated.", "eV": {"r²SCAN+rVV10": 1.0, "HSE06-D3(BJ)": 0.95, "rev-vdW-DF2": 0.97, "RPBE": 0.95}, "agreement": "The slab's 3 methods with dispersion span 0.05 eV, or 5% of r²SCAN+rVV10's value.", "zero_point_term_to_add_eV": {"r²SCAN+rVV10": -0.05}}, {"quantity": "saddle's energy from the gas", "definition": "The energy of the saddle less that of the reactants apart. It's negative where the saddle lies below the gas's level.", "eV": {"r²SCAN+rVV10": 0.57, "HSE06-D3(BJ)": 0.39, "rev-vdW-DF2": 0.59, "RPBE": 1.14}, "agreement": "The slab's 3 methods with dispersion agree on the sign, and span 0.20 eV, or 35% of r²SCAN+rVV10's value. RPBE, without dispersion, has the same sign as r²SCAN+rVV10.", "zero_point_term_to_add_eV": {"r²SCAN+rVV10": -0.03}}, {"quantity": "reverse barrier", "definition": "The energy of the saddle less that of the path's end.", "eV": {"r²SCAN+rVV10": 0.52, "HSE06-D3(BJ)": 0.5, "rev-vdW-DF2": 0.52, "RPBE": 0.52}, "agreement": "The slab's 3 methods with dispersion span 0.02 eV, or 4% of r²SCAN+rVV10's value.", "zero_point_term_to_add_eV": {"r²SCAN+rVV10": 0.01}}, {"quantity": "largest rise", "definition": "Each method's own largest rise from one state to a later one, between the reactants and the products, among the states that it calculated. In r²SCAN+rVV10 it's from the adsorbed complex to the saddle.", "eV": {"r²SCAN+rVV10": 1.0, "HSE06-D3(BJ)": 0.95, "rev-vdW-DF2": 0.97, "RPBE": 1.14}, "agreement": "The slab's 3 methods with dispersion span 0.05 eV, or 5% of r²SCAN+rVV10's value.", "zero_point_term_to_add_eV": {"r²SCAN+rVV10": -0.05}}, {"quantity": "adsorption energy", "definition": "The energy of the adsorbed complex less that of the reactants apart. It's negative where the gas binds, before it reacts. Only places near the reacting sites were searched.", "eV": {"r²SCAN+rVV10": -0.43, "HSE06-D3(BJ)": -0.57, "rev-vdW-DF2": -0.38, "RPBE": 0.19}, "agreement": "The slab's 3 methods with dispersion agree on the sign, and span 0.19 eV, or 44% of r²SCAN+rVV10's value. RPBE, without dispersion, has the opposite sign to r²SCAN+rVV10.", "zero_point_term_to_add_eV": {"r²SCAN+rVV10": 0.02}}, {"quantity": "reaction energy", "definition": "The energy of the path's end less that of the reactants apart. It's negative where the step releases energy. The product is the minimum in which this path ends, and may not be the lowest.", "eV": {"r²SCAN+rVV10": 0.05, "HSE06-D3(BJ)": -0.11, "rev-vdW-DF2": 0.06, "RPBE": 0.61}, "agreement": "The slab's 3 methods with dispersion disagree on the sign, and span 0.17 eV. RPBE, without dispersion, has the same sign as r²SCAN+rVV10.", "zero_point_term_to_add_eV": {"r²SCAN+rVV10": -0.04}}, {"quantity": "reaction energy to the lowest product found", "definition": "The same equation's energy, to the lowest product of a separate search over sites and conformers, which a learned potential proposed and DFT relaxed. No path to that product was calculated. This case's series take this value. Its route or site, before it relaxed: SiH₃ goes to the Ga atom and SiH₃ to the P atom. In it Ga2 is bonded to Si125, P3, Ga11 and Ga10; P3 is bonded to Si126, Ga15, Ga14 and Ga2; Si125 is bonded to H131, H130, H132 and Ga2; Si126 is bonded to H129, H128, H127 and P3.", "eV": {"r²SCAN+rVV10": -1.27, "HSE06-D3(BJ)": -1.45, "rev-vdW-DF2": -1.16, "RPBE": -0.65}, "agreement": "The slab's 3 methods with dispersion agree on the sign, and span 0.29 eV, or 23% of r²SCAN+rVV10's value. RPBE, without dispersion, has the same sign as r²SCAN+rVV10."}], "rate_constants": {"about": "log₁₀ of rates in s⁻¹ over one saddle at one site, by harmonic transition-state theory. Each takes its method's energies, and r²SCAN+rVV10's quantum vibrations of the atoms that the zero-point terms cover, with those under 50 cm⁻¹ raised to that. The spread is that of the methods with dispersion. It isn't the whole error, since tunnelling, other paths, anharmonic motion and the other atoms' entropy are left out. None is given where a barrier is too low for the theory, or from a molecule that the method binds by under 3kT. They haven't been checked against measurements, and aren't rates of growth or etching.", "tables": [{"of": "From the gas over the saddle. It's for a free site and an ideal gas at 1 Torr, and holds while adsorbed molecules mostly desorb again. None is given where they would mostly fill the site.", "rates": [{"celsius": 400, "log10_per_second": {"r²SCAN+rVV10": -2.5, "HSE06-D3(BJ)": -1.2, "rev-vdW-DF2": -2.7, "RPBE": -6.8}, "spread_in_decades": 1.5}, {"celsius": 550, "log10_per_second": {"r²SCAN+rVV10": -1.7, "HSE06-D3(BJ)": -0.6, "rev-vdW-DF2": -1.8, "RPBE": -5.2}, "spread_in_decades": 1.2}, {"celsius": 700, "log10_per_second": {"r²SCAN+rVV10": -1.0, "HSE06-D3(BJ)": -0.1, "rev-vdW-DF2": -1.1, "RPBE": -4.0}, "spread_in_decades": 1.0}]}, {"of": "From the adsorbed complex over the saddle. The molecule can desorb instead, so this doesn't rank gases by how readily they react.", "rates": [{"celsius": 400, "log10_per_second": {"r²SCAN+rVV10": 4.7, "HSE06-D3(BJ)": 5.0, "rev-vdW-DF2": 4.9, "RPBE": null}, "spread_in_decades": 0.3}, {"celsius": 550, "log10_per_second": {"r²SCAN+rVV10": 6.0, "HSE06-D3(BJ)": 6.2, "rev-vdW-DF2": 6.2, "RPBE": null}, "spread_in_decades": 0.2}, {"celsius": 700, "log10_per_second": {"r²SCAN+rVV10": 6.9, "HSE06-D3(BJ)": 7.1, "rev-vdW-DF2": 7.0, "RPBE": null}, "spread_in_decades": 0.2}]}, {"of": "Backwards from the path's end over the saddle.", "rates": [{"celsius": 400, "log10_per_second": {"r²SCAN+rVV10": 7.4, "HSE06-D3(BJ)": 7.5, "rev-vdW-DF2": 7.3, "RPBE": 7.3}, "spread_in_decades": 0.2}, {"celsius": 550, "log10_per_second": {"r²SCAN+rVV10": 8.1, "HSE06-D3(BJ)": 8.2, "rev-vdW-DF2": 8.0, "RPBE": 8.0}, "spread_in_decades": 0.2}, {"celsius": 700, "log10_per_second": {"r²SCAN+rVV10": 8.5, "HSE06-D3(BJ)": 8.6, "rev-vdW-DF2": 8.5, "RPBE": 8.5}, "spread_in_decades": 0.1}]}]}, "notes": ["HSE06-D3(BJ)'s exact exchange is on VASP's coarser grid (PRECFOCK = Fast). "], "states": {"about": "All of these are r²SCAN+rVV10's, unless a key names another method. An atom's number is its place in the cell, and a bonded neighbour is any atom within about 1.3 times the sum of the covalent radii, which at a saddle can be a mere contact. Energies count from the surface before the step, with any arriving gas far away. An imaginary wavenumber is from DFT's curvature along a direction that the optimiser's model gave, so its size is roughly a lower limit. Stiff vibrations are the harmonic ones above 1300 cm⁻¹, of the atoms around the reacting bonds alone. A slab's gap and edges are those of the whole thin slab at its k-points, surface states and underside included, so they aren't the material's own. Those points omit Γ, so they can overstate even the slab's gap, and serve only to compare states. Where a molecule has no bound empty level, its LUMO is a state of its box. The dipole is the whole cell's, and is positive where its positive end is on top. Bader's charges are from VASP's smooth valence density, in basins that critic2 found, and in tests lay up to 0.23 e from those of our DFT code (about 6% of Si's, and 10% of H's). Bader's charges are left out where their basins were doubtful, and on a slab with covalent bonds between like atoms, where their signs can mislead. Hirshfeld's are on another scale, and are usually several times smaller. ", "in_order": [{"state": "the surface before the step", "is": "a minimum", "bonded_neighbours_Å": {"Ga2": "P3 2.37, Ga11 2.51, Ga10 2.51", "P3": "Ga2 2.37, Ga15 2.38, Ga14 2.39"}, "bader_charges_e": {"Ga2": 0.41, "P3": -0.76}, "hirshfeld_charges_e": {"Ga2": 0.12, "P3": -0.22}, "gap_eV": {"r²SCAN+rVV10": 1.48, "HSE06-D3(BJ)": 1.94}, "band_edges_from_the_vacuum_eV": {"r²SCAN+rVV10": {"highest_filled": -4.89, "lowest_empty": -3.41}, "HSE06-D3(BJ)": {"highest_filled": -5.05, "lowest_empty": -3.12}}, "dipole_e_Å": -0.3}, {"state": "the arriving gas", "is": "a molecule of Si₂H₆", "lengths_Å": {"Si125–Si126": 2.33}, "stiff_vibrations_per_cm": [2206, 2213, 2216, 2217, 2226, 2227], "bonded_neighbours_Å": {"Si125": "H130 1.48, H131 1.48, H132 1.48, Si126 2.33", "Si126": "H129 1.48, H127 1.48, H128 1.48, Si125 2.33"}, "bader_charges_e": {"Si125": 1.92, "Si126": 1.92}, "hirshfeld_charges_e": {"Si125": 0.22, "Si126": 0.22}, "homo_lumo_gap_eV": {"r²SCAN+rVV10": 7.19, "HSE06-D3(BJ)": 7.48}}, {"state": "the adsorbed complex", "is": "a minimum off the path, the lowest that was found with the gas whole, which may lie at another site", "energy_eV": -0.43, "lengths_Å": {"Si125–Si126": 2.33, "H132–Ga2": 2.11, "Si125–Ga2": 3.28}, "stiff_vibrations_per_cm": [2018, 2193, 2203, 2212, 2223, 2246], "bonded_neighbours_Å": {"Ga2": "P3 2.39, Ga10 2.51, Ga11 2.51", "Si125": "H130 1.48, H131 1.49, H132 1.51, Si126 2.33", "Si126": "H127 1.48, H129 1.48, H128 1.49, Si125 2.33", "H132": "Si125 1.51"}, "hirshfeld_charges_e": {"Ga2": 0.11, "Si125": 0.23, "Si126": 0.2, "H132": -0.08}, "gap_eV": {"r²SCAN+rVV10": 1.49, "HSE06-D3(BJ)": 1.95}, "dipole_e_Å": -0.11}, {"state": "the path's start", "is": "a minimum", "energy_eV": -0.35, "lengths_Å": {"Si125–Ga2": 3.21, "Si126–P3": 3.55, "Si125–Si126": 2.34}}, {"state": "the saddle", "is": "a saddle", "energy_eV": 0.57, "lengths_Å": {"Si125–Ga2": 2.96, "Si126–P3": 2.39, "Si125–Si126": 2.55}, "angles_deg": {"Si126–Si125–Ga2": 93, "Si125–Si126–P3": 79}, "stiff_vibrations_per_cm": [1642, 1845, 2069, 2096, 2123, 2159], "bonded_neighbours_Å": {"Ga2": "H130 1.80, P3 2.43, Ga10 2.50, Ga11 2.50, Si125 2.96", "P3": "Si126 2.39, Ga15 2.40, Ga14 2.40, Ga2 2.43", "Si125": "H132 1.50, H131 1.50, H130 1.60, Si126 2.55, Ga2 2.96", "Si126": "H128 1.49, H127 1.50, H129 1.54, P3 2.39, Si125 2.55"}, "bader_charges_e": {"Ga2": 0.48, "P3": -0.94, "Si125": 1.47, "Si126": 2.29, "sum over the atoms from the gas": -0.08}, "hirshfeld_charges_e": {"Ga2": 0.11, "P3": -0.1, "Si125": 0.16, "Si126": 0.15}, "gap_eV": {"r²SCAN+rVV10": 1.02, "HSE06-D3(BJ)": 1.54}, "dipole_e_Å": -0.65, "other_bonds_since_the_reactants": "Ga2–H130 formed"}, {"state": "the path's end", "is": "a minimum", "energy_eV": 0.05, "lengths_Å": {"Si125–Ga2": 2.61, "Si126–P3": 2.23, "Si125–Si126": 4.2}, "stiff_vibrations_per_cm": [2001, 2033, 2040, 2190, 2215, 2225], "bonded_neighbours_Å": {"Ga2": "Ga11 2.53, Ga10 2.54, P3 2.56, Si125 2.61", "P3": "Si126 2.23, Ga15 2.42, Ga14 2.43, Ga2 2.56", "Si125": "H132 1.52, H130 1.52, H131 1.53, Ga2 2.61", "Si126": "H127 1.48, H128 1.48, H129 1.49, P3 2.23"}, "bader_charges_e": {"Ga2": 0.55, "P3": -1.1, "Si125": 1.48, "Si126": 2.45, "sum over the atoms from the gas": 0.15}, "hirshfeld_charges_e": {"Ga2": 0.12, "P3": -0.11, "Si125": 0.02, "Si126": 0.25}, "gap_eV": {"r²SCAN+rVV10": 1.46, "HSE06-D3(BJ)": 1.91}, "dipole_e_Å": -0.55}]}, "structures": {"about": "Positions in Å of the reacting groups and the atoms that hold them, with the vacuum along +z. The slab is periodic in its plane, so two bonded atoms may be printed a cell apart. The minima and saddles are r²SCAN+rVV10's.", "the path's start": "Ga2 7.76 6.76 14.82; P3 7.75 9.14 15.09; Ga10 5.65 5.82 13.81; Ga11 9.87 5.84 13.81; Ga14 5.93 9.54 13.60; Ga15 9.58 9.53 13.60; Si125 6.94 7.19 17.89; Si126 7.98 9.15 18.63; H127 8.03 9.10 20.12; H128 9.38 9.23 18.13; H129 7.21 10.35 18.23; H130 7.80 6.46 16.87; H131 6.76 6.19 18.98; H132 5.63 7.44 17.25", "the saddle": "Ga2 7.74 6.59 14.95; P3 7.76 9.02 14.90; Ga10 5.67 5.81 13.81; Ga11 9.84 5.84 13.82; Ga14 5.83 9.55 13.57; Ga15 9.67 9.55 13.55; Si125 7.05 7.63 17.64; Si126 7.84 9.99 17.09; H127 6.77 10.48 18.03; H128 9.17 9.83 17.73; H129 8.05 11.33 16.36; H130 7.81 6.53 16.75; H131 7.04 6.83 18.91; H132 5.66 7.42 17.09", "the path's end": "Ga2 7.76 6.46 15.24; P3 7.75 8.99 14.88; Ga10 5.74 5.82 13.84; Ga11 9.76 5.84 13.82; Ga14 5.79 9.55 13.57; Ga15 9.70 9.53 13.55; Si125 7.84 6.09 17.82; Si126 7.77 10.16 16.79; H127 6.56 9.84 17.58; H128 8.99 9.82 17.57; H129 7.78 11.62 16.48; H130 8.96 6.88 17.14; H131 7.79 4.97 16.78; H132 6.69 6.90 17.24"}, "notes_on_the_results": {"doubts": ["This path leaves a fragment's three H atoms on its site's side, like an umbrella blown inside out. So the path's reaction energy, and any reverse barrier, are those of a form that lies well above the plain product."]}, "run_times": ["relaxations with the learned potential PET-MAD and D3(BJ) (124 atoms): 49 s on 8 vCPUs (AMD EPYC).", "search for the step's paths with the learned potential PET-MAD and D3(BJ) (132 atoms): 5,668 s on 16 vCPUs (AMD EPYC).", "r²SCAN+rVV10 relaxation in VASP, with the learned potential PET-MAD choosing the steps, 6 runs (124 to 132 atoms): 1,404 to 2,973 s each on 32 vCPUs (AMD EPYC, Intel Xeon).", "r²SCAN+rVV10 single point in VASP, after a rough start in RPBE, 9 runs (124 to 132 atoms): 710 to 1,081 s each on 32 vCPUs (AMD EPYC, Intel Xeon).", "r²SCAN+rVV10 relaxation of a molecule in VASP, with the learned potential PET-MAD choosing the steps (8 atoms): 123 s on 8 vCPUs (AMD EPYC).", "r²SCAN+rVV10 single point of a molecule in VASP, after a rough start in RPBE (8 atoms): 136 s on 8 vCPUs (AMD EPYC).", "r²SCAN+rVV10 search for saddles and their ends in VASP, with the learned potential PET-MAD choosing the steps (132 atoms): 22,558 s on 32 vCPUs (AMD EPYC).", "rev-vdW-DF2 single point of a molecule in VASP, after a rough start in RPBE (8 atoms): 43 s on 8 vCPUs (AMD EPYC).", "RPBE single point of a molecule in VASP, after a rough start in RPBE (8 atoms): 23 s on 8 vCPUs (AMD EPYC).", "HSE06-D3(BJ) single point of a molecule in VASP, after a rough start in RPBE (8 atoms): 31 s on 8 vCPUs (AMD EPYC).", "rev-vdW-DF2 single point in VASP, after a rough start in RPBE, 5 runs (124 to 132 atoms): 640 to 888 s each on 16 vCPUs (AMD EPYC, Intel Xeon).", "RPBE single point in VASP, after a rough start in RPBE, 5 runs (124 to 132 atoms): 542 to 737 s each on 16 vCPUs (AMD EPYC, Intel Xeon).", "HSE06-D3(BJ) single point in VASP, after a rough start in RPBE, 5 runs (124 to 132 atoms): 2,718 to 5,505 s each on 32 vCPUs (AMD EPYC, Intel Xeon).", "r²SCAN+rVV10 force constants by finite differences in VASP, 4 runs (124 to 132 atoms): 11,598 to 31,558 s each on 32 vCPUs (AMD EPYC, Intel Xeon).", "r²SCAN+rVV10 force constants by finite differences in VASP (8 atoms): 1,720 s on 8 vCPUs (AMD EPYC).", "search for the lowest product with the learned potential PET-MAD and D3(BJ) (132 atoms): 384 s on 16 vCPUs (AMD EPYC)."]}